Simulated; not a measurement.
{"formula": "CsAuCl3", "space_group": "I4/mmm", "property": "an insulator's quasiparticle gap, as photoemission measures it", "method": {"name": "a repeat of G₀W₀, starting from the crystal as relaxed in r²SCAN+rVV10", "program": "VASP 6.6.1", "settings": {"start": "r²SCAN"}, "as_run": ["G₀W₀ was repeated only on a coarser k-mesh and with the smaller bases, with no estimate of the repeat's own error. The corrections for finer meshes and for the largest basis are our DFT code's in both results, and are unchecked."], "by_quantity": ["band gap, least direct gap: G₀W₀ from r²SCAN"], "the_first_calculation_in_general": "One step of many-body perturbation theory corrects a starting functional's band edges for screened exchange and correlation. Excitons, phonons and spin–orbit coupling, which usually lower absorption edges, are left out. Started from r²SCAN it averaged 0.1 eV above 24 simple solids' measured gaps, and started from HSE06 0.3, scattering by 0.2. From r²SCAN, shallow filled d levels left gaps too narrow, by 1.4 eV in CuCl and 0.5 in ZnO, probably partly because our basis is incomplete. Our DFT code calculates the quasiparticle levels. Our own scripts extrapolate them in plane waves and k-points, interpolate the corrections onto the crystal's denser bands, and for heavy atoms may estimate spin–orbit coupling from its effect in r²SCAN."}, "caution": "Some of these results are doubtful; see the notes after them.", "structure": {"cell": {"a": 7.342, "c": 10.799}, "sites": [["Cs", "4d", 0, 0.5, 0.25], ["Au", "2a", 0, 0, 0], ["Au", "2b", 0, 0, 0.5], ["Cl", "4e", 0, 0, 0.2143], ["Cl", "8h", 0.2744, 0.2744, 0]], "relaxed_in": "r²SCAN+rVV10", "starting_structure": "a measured one from the Crystallography Open Database"}, "values": {"band_gap_by_G₀W₀_from_r²SCAN_in_eV": 1.18, "least_direct_gap_by_G₀W₀_from_r²SCAN_in_eV": 1.22, "excess_of_the_least_direct_gap_over_the_band_gap_by_G₀W₀_from_r²SCAN_in_eV": 0.04}, "notes_on_the_results": {"notes": ["VASP repeated G₀W₀ from r²SCAN on the ground state's structure, with its own PAW files, on 4 k-points. A band edge lies off that mesh, so the two codes are taken to differ there as they do on it. VASP also repeated the runs that extrapolate the basis, up to a cutoff of 165 eV in the screening, on a coarse mesh. The corrections for finer meshes and higher cutoffs are our DFT code's.", "Band gap by G₀W₀: 1.18 eV with VASP's runs in place of those of our DFT code, against 1.14 from our DFT code alone. The least direct gap is 1.22 eV, against 1.18.", "G₀W₀ was repeated only on a coarser k-mesh and with the smaller bases, with no estimate of the repeat's own error. The corrections for finer meshes and for the largest basis are our DFT code's in both results, and are unchecked."]}, "run_times": {"this_calculation": ["VASP, G₀W₀@r²SCAN quasiparticle energies with their ground state, 2 runs (10 atoms, 4 k-points): 9.1 min (704 bands, 100 eV screening cutoff) and 10 min (768 bands, 105 eV screening cutoff) on 16 vCPUs.", "VASP, G₀W₀@r²SCAN quasiparticle energies with their ground state (10 atoms, 4 k-points, 1,440 bands, 165 eV screening cutoff): 10 min on 60 vCPUs (Intel Xeon).", "Together these used 15 vCPU-hours."]}}